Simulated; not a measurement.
{"formula": "Pd3AgB", "space_group": "Amm2", "property": "Bader charges", "method": {"name": "r²SCAN, with Bader's analysis of the density", "program": "our DFT code", "known_error": "In our tests on over 100 crystals, our DFT code's and VASP's mean charges of an element differed by 0.01 e in the median, and by about 0.3 e at most, in perchlorates, where our DFT code's match a calculation with all the electrons."}, "notes": ["A Bader charge is not an oxidation state: in a salt it's usually smaller, and in an alloy it also counts how the atoms share the space.", "Our own script averages the atoms' charges, and gives any maximum of the density on a bond between two like atoms of a non-metal or metalloid to those atoms.", "Electrons between the atoms, as in an electride, count as an atom's unless the density has a maximum there."], "values": {"mean_charges_e": {"Pd": -0.18, "Ag": 0.17, "B": 0.37}, "mean_basin_volumes_Å3": {"Pd": 16.2, "Ag": 16.2, "B": 6.0}}, "structure": {"cell": {"a": 2.997, "b": 5.697, "c": 8.304}, "sites": [["Pd", "2a", 0, 0, 0], ["Pd", "4e", 0.5, 0.2502, 0.2321], ["Ag", "2a", 0, 0, 0.4716], ["B", "2a", 0, 0, 0.7602]], "relaxed_in": "r²SCAN", "starting_structure": "a calculated one from the Alexandria database"}, "ground_state": {"method": "r²SCAN", "program": "our DFT code", "energy_above_hull_meV_per_atom": 53, "magnetic_order": "none"}, "run_times": {"this_property": ["Our DFT code, r²SCAN single point with Bader charges (5 atoms, 1,300 k-points): 64 s on 4 vCPUs (Intel Xeon)."]}}